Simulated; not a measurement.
{"compound": "Ir2(C3H3N2)2(CO)4", "formula": "C10H6Ir2N4O4", "g_per_mol": 630.6, "ligands_with_charges_guessed_from_their_bond_lengths": {"C3H3N2": "c1cn[n-]c1, bound by 2 N to 2 metal atoms in the start", "CO": "[C-]#[O+], bound by 1 C in the start"}, "crystal": "This packing is hypothetical. The start is the measured structure of Rh2(C3H3N2)2(CO)4 (at 293 K, Tejel et al., 1996, doi:10.1021/om960005y; COD 4078331), with its Rh replaced by Ir. A real crystal of the compound, if there is one, may pack or join in another way, which would probably make it less volatile. As it's used here, it's in Pnma and is made of molecules, with 4 C10H6Ir2N4O4 in a primitive cell.", "method": "Plane-wave PAW DFT in VASP 6.6.1, at 520 eV, without spin–orbit coupling. rev-vdW-DF2 relaxed the crystal, with its cell and in its starting symmetry unless a mode at Γ proved clearly unstable, and the free molecule. r²SCAN-D4, r²SCAN+rVV10 and, in all but the dearest crystals, PBE0-D4 are single points on those structures. The compound is taken to stay this crystal and to evaporate whole: melting, other crystal forms, the loss of a ligand and decomposition weren't calculated, so a value doesn't show that it can be sublimed. Each molecule is in a cube that keeps it over 9 Å from its images, with a dipole correction. The crystal's k-mesh is 3×2×1 for its energies, in a primitive cell of 6.4×13.1×15.6 Å, and repeats over at least 10.5 Å for its relaxation. PBE0's exact exchange is cut off at 7 Å in both phases. No other size of molecule was tried in the vapour. Its vibrations weren't calculated, so it has no vapour pressure, and the crystal's stability is untested.", "known_errors": ["In a check against measurements, rev-vdW-DF2 met our marks for enthalpies and temperatures, but missed our mark for changes between like compounds. They're mostly halides, carbonyls, cyclopentadienyls and β-diketonates, with no amide or alkoxide. Some vibrations, single points and gases' shapes were redone after its first scores.", "On 69 measured crystals the enthalpy's mean error was 13% in rev-vdW-DF2, 13% in r²SCAN-D4, 19% in r²SCAN+rVV10 and 11% in PBE0-D4, with biases of +8%, +3%, +17% and +3%. Part of that is the measurements', as two of one compound differ by 13% on average, in the 39 that have several. In rev-vdW-DF2 the change between 92 like pairs was off by 14 kJ/mol (81% of its mean size), with the right sign in 40 of the 53 changes of 10 kJ/mol or more.", "On 29, the kelvins at which a measured pressure is reached were off by 8%, 12%, 8% and 12%, in that order of methods, and the pressures by a mean 1.0, 1.6, 1.0 and 1.7 powers of ten. For the 16 metal-organics, hypothetical packings included, log10 of the calculated pressure over the measured one averaged +1.2, +1.9, +0.1 and +2.4, and 9 M(acac)3's entropies of sublimation were 12 to 20% too high, which r²SCAN+rVV10's high enthalpies offset.", "Hypothetical packings were off by 24% in 25 enthalpies and 15% in 6 temperatures, in rev-vdW-DF2. The worst temperature, ZrBr4's, was off by -44%.", "A second DFT program, our DFT code, repeated 44 early crystals' static energies on the same structures. It differed by a mean 1.5% in r²SCAN+rVV10, but was always lower in rev-vdW-DF2: by 4 to 7% for compounds with carbon, and by up to 18% for halides.", "In small crystals, 680 eV (six tested) or finer grids (five) moved the static energies by 0.6% at most. Another 3 Å on the least vacuum and the mesh's least repeat (eleven) moved them by up to 0.3%, or 2% in SbI3. A larger cell for the vibrations moved six crystals' entropies by up to 1.6%, and their lowest optical modes by up to 7%, but in 39 whose first cell had forces of over 0.04 eV/Å it moved the entropy by up to 6%, and in 17 of those a low mode by 10 to 58%. ", "For a random 30 early molecules of over 35 atoms, a longer search of the gas's shapes, from another seed, gained at most 0.6 kJ/mol (0.3% of the static energy). "], "spin": {"net_unpaired_electrons": "0", "about": "No other spin of the crystal's own molecule was calculated. The monomer's spin was chosen separately."}, "sublimation": [{"change": "Ir2(C3H3N2)2(CO)4, crystal → Ir2(C3H3N2)2(CO)4, gas", "static_energy_kJ_per_mol": {"rev-vdW-DF2": 111.7, "r²SCAN-D4": 116.2, "r²SCAN+rVV10": 129.8, "PBE0-D4": 118.2, "range": "18.1 kJ/mol, 15% of their mean size"}, "enthalpy_at_298_K_kJ_per_mol_guessed_as_2RT_less": {"rev-vdW-DF2": 106.7, "r²SCAN-D4": 111.2, "r²SCAN+rVV10": 124.9, "PBE0-D4": 113.3, "range": "18.2 kJ/mol, 16% of their mean size"}}, {"change": "1/2 Ir2(C3H3N2)2(CO)4, crystal → IrC5H3N2O2 (the monomer), gas", "static_energy_kJ_per_mol": {"rev-vdW-DF2": 194.4, "r²SCAN-D4": 197.7, "r²SCAN+rVV10": 207.2, "PBE0-D4": 202.3, "range": "12.8 kJ/mol, 6% of their mean size"}, "enthalpy_at_298_K_kJ_per_mol_guessed_as_2RT_less": {"rev-vdW-DF2": 189.4, "r²SCAN-D4": 192.8, "r²SCAN+rVV10": 202.2, "PBE0-D4": 197.3, "range": "12.8 kJ/mol, 7% of their mean size"}}], "parts_of_the_first_static_energy_kJ_per_mol": {"parting_the_rigid_molecules_in_rev-vdW-DF2": 116.8, "their_relaxing_in_the_gas_in_rev-vdW-DF2": -5.1, "the_D4_term_of_r²SCAN-D4": 74.0, "the_D4_term_of_PBE0-D4": 132.5}, "in_rev-vdW-DF2": {"mean_bonds_Å": {"relaxed_crystal": {"Ir–C": 1.86, "Ir–N": 2.075}, "gas": {"Ir–C": 1.863, "Ir–N": 2.077}}, "crystal": {"density_g_per_cm3": 3.181, "short_contacts_between_molecules_Å": {"C···C": 3.25, "O···H": 2.46, "O···O": 2.9, "Ir···Ir": 4.4}, "space_group": "Pnma", "hall_symbol": "-P 2ac 2n", "cell_Å_and_degrees": [6.408, 15.63, 13.148, 90.0, 90.0, 90.0], "fractional_sites": "Ir 0.5717 0.6376 0.4976; O 0.6239 0.5364 0.3031; O 0.9361 0.5440 0.5919; N 0.5322 0.7063 0.6311; N 0.3227 0.7063 0.4377; C 0.6024 0.5754 0.3778; C 0.7948 0.5793 0.5553; C 0.5325 0.7500 0.7935; C 0.0425 0.7500 0.3495; C 0.5335 0.6794 0.7288; C 0.1546 0.6793 0.3845; H 0.5320 0.7500 0.8762; H 0.8975 0.7500 0.3067; H 0.5344 0.6114 0.7458; H 0.1249 0.6113 0.3750"}, "gas": {"Ir2(C3H3N2)2(CO)4": {"search": "The learned potential OrbMol-v2 relaxed 24 shaken starts, with any groups turned, and no other isomer tried. DFT relaxed the shape that it has in the crystal's start, and the potential's lowest. They ended within 0.3 kJ/mol.", "ligand_atoms_at_bonding_distance": "Ir has 2 C and 2 N (×2)", "dipole_D": 3.87, "structure_Å": "Ir 1.438 -0.447 0.526; Ir -1.534 0.292 -0.325; O 2.056 0.013 3.451; O 1.972 -3.415 0.766; O -3.260 1.335 1.929; O -3.345 -2.092 -0.755; N 0.999 -0.635 -1.496; N -0.275 -0.318 -1.861; N 1.053 1.573 0.233; N -0.221 1.890 -0.131; C 1.819 -0.171 2.328; C 1.767 -2.274 0.681; C -2.601 0.928 1.064; C -2.653 -1.175 -0.584; C 0.800 -1.028 -3.687; C 0.918 3.800 0.094; C 1.660 -1.069 -2.588; C -0.412 -0.554 -3.181; C 1.753 2.717 0.377; C -0.319 3.232 -0.216; H 1.026 -1.297 -4.713; H 1.177 4.853 0.104; H 2.700 -1.372 -2.517; H -1.358 -0.363 -3.678; H 2.799 2.689 0.664; H -1.259 3.698 -0.498"}, "IrC5H3N2O2 (the monomer)": {"search": "The learned potential OrbMol-v2 relaxed 48 shaken starts, with its groups turned and its ligands swung about the metal. DFT relaxed the shape that it has in the crystal's start, and the potential's lowest. They ended within 0.3 kJ/mol.", "net_unpaired_electrons": 0, "ligand_atoms_at_bonding_distance": "Ir has 2 C and 2 N", "dipole_D": 3.49, "structure_Å": "Ir 0.166 -0.177 -0.162; O 2.698 0.141 -1.754; O 0.069 -3.081 -0.938; N -0.517 1.516 0.783; N -1.362 0.480 1.045; C 1.717 -0.005 -1.144; C 0.127 -1.954 -0.650; C -0.968 2.617 1.402; C -2.145 2.279 2.087; C -2.356 0.915 1.833; H -0.443 3.564 1.327; H -2.764 2.936 2.690; H -3.147 0.251 2.167"}}}, "run_times": ["r²SCAN single point on a molecule, to choose its spin, in VASP, 3 runs (13 to 26 atoms): 46 to 83 s each on 16 vCPUs (AMD EPYC).", "rev-vdW-DF2 relaxation of a crystal and its cell in VASP (104 atoms): 1,642 s on 16 vCPUs (AMD EPYC).", "single points on a crystal, up to r²SCAN+rVV10, in VASP (104 atoms): 757 s on 16 vCPUs (AMD EPYC).", "single points on a crystal, up to PBE0, in VASP (104 atoms): 3,888 s on 32 vCPUs (Intel Xeon).", "rev-vdW-DF2 single point on a molecule in its crystal's shape, in VASP (26 atoms): 188 s on 16 vCPUs (AMD EPYC).", "a search of a molecule's shapes, with the learned potential OrbMol-v2, 3 runs (13 to 26 atoms): 27 to 79 s each on 8 vCPUs (AMD EPYC, Intel Xeon).", "rev-vdW-DF2 relaxation of a molecule in VASP, 4 runs (13 to 26 atoms): 562 to 2,197 s each on 16 vCPUs (AMD EPYC, Intel Xeon).", "single points on a molecule, up to r²SCAN+rVV10, in VASP, 2 runs (13 to 26 atoms): 278 to 367 s each on 16 vCPUs (AMD EPYC).", "single points on a molecule, up to PBE0, in VASP, 2 runs (13 to 26 atoms): 89 to 385 s each on 16 vCPUs (AMD EPYC, Intel Xeon)."]}